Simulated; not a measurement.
{"formula": "In0.625Mn0.375N", "space_group": "P6_3mc", "property": "random alloy", "of": {"alloy": "In1-xMnxN", "x": 0.375}, "method": {"name": "r²SCAN on a special quasirandom cell of 64 atoms, at 0 K and without the entropy of mixing", "program": "The DFT code, and icet 4.0 for the arrangement", "known_error": "We have no test on such alloys, and in our tests on eight alloys of two metals, the mixing energy missed the measured or fitted one by 17 meV per atom on average, and by 48 in Cu–Au."}, "notes": ["Among measured and predicted phases the hull is of InN (P6_3mc) and MnN (Fm-3m), and lies 69 meV per atom below the end members in this structure, from which the mixing energy is taken.", "The cell's spins were started in the antiferromagnetic order that was found for MnN. No other start was tried, so a lower state may exist, and a real alloy's spins may be disordered. The mixing energy is taken from each end member's own lowest state, which for InN has no moments.", "In our tests on metals, r²SCAN made strong magnets' moments 14% too large on average, and gave moments to many that have no magnetic order, which can also shift a mixing energy.", "Without a U, r²SCAN's gap in a compound with moments on an open d shell can be several times too narrow, or missing.", "The distances are means over each shared site's 4 nearest atoms."], "caution": "Some of these results are doubtful; see the notes after them.", "values": {"mixing_energy_meV_per_atom": 90.4, "interaction_parameter_eV_per_shared_site": 0.772, "formation_energy_eV_per_atom": -0.124, "net_spin_moment_μB_per_atom": null, "mean_sizes_of_spin_moments_in_atomic_spheres_μB": {"Mn": 3.08}, "density_g_per_cm3": 6.31, "volume_Å3_per_atom": 13.99, "volume_above_vegards_law_percent": 1.8, "mean_nearest_neighbour_distances_Å": {"In–N": 2.16, "Mn–N": 1.98}}, "structure": {"cell": {"a": 3.427, "c": 5.504}, "sites": [[{"In": 0.625, "Mn": 0.375}, "2b", "1/3", "2/3", 0], ["N", "2b", "1/3", "2/3", 0.3791]], "relaxed_in": "r²SCAN", "starting_structure": "one between the relaxed InN and MnN, both begun in the structure of InN, which is a measured one from the Crystallography Open Database"}, "ground_state": {"method": "r²SCAN", "program": "dft", "energy_above_hull_meV_per_atom": 159}, "notes_on_the_results": {"notes": ["The cell has no gap in r²SCAN, so HSE06 wasn't run.", "By a learned potential, MnN would distort in this structure and gain 27 meV per atom. Its energy and volume leave that out, while the alloy's cell was free to distort, so the mixing energy may be too low, and the departure from Vegard's law may be the distortion's.", "The mixing energy takes the end members on the cell's own k-points, and would be 90.5 meV per atom with them on their usual meshes. In our tests on small cells of metals, the k-points left errors of up to 4 meV per atom in the mixing energy.", "The cell's net moment of 0.16 μB per atom doesn't count as a value, since it depends on how this one arrangement shares the atoms between the two directions of spin.", "The structure is the supercell's average, in InN's symmetry, and the atoms lie up to 0.39 Å from its sites. A learned potential took the relaxation's first steps, and DFT finished it.", "The formation energy is relative to antiferromagnetic δ-Mn (lower in r²SCAN than its usual form), tetragonal In and N₂ molecules."]}, "run_times": {"this_property": ["r²SCAN single point, 3 runs (4 atoms): from 3 s (600 k-points, light settings) to 5 s (196 k-points, spin-polarised) on 4 vCPUs (AMD EPYC), summing to 12 s.", "r²SCAN relaxation (4 atoms, 847 k-points, 5 steps): 7 s on 4 vCPUs (AMD EPYC).", "r²SCAN relaxation (4 atoms, 4,332 k-points, 3 steps): 8 s on 16 vCPUs (AMD EPYC).", "r²SCAN single point with band energies, 2 runs (4 atoms, 847 k-points): 3 s (bands at 3 k-points) and 6 s (bands at 300 k-points) on 4 vCPUs (AMD EPYC).", "The learned potential PET-OMat, first guess at the structure, which DFT may not use (4 atoms): 11 s on 4 vCPUs (AMD EPYC).", "r²SCAN single point, 25 runs (spin-polarised): from 6 s (4 atoms, 847 k-points, light settings) to 12 s (8 atoms, 504 k-points, light settings) on 4 vCPUs (AMD EPYC), summing to 3.6 min.", "r²SCAN single point, 14 runs: from 7 s (8 atoms, 1,215 k-points, spin-polarised) to 5.5 min (64 atoms, 120 k-points, spin-polarised) on 16 vCPUs (AMD EPYC), summing to 10 min.", "r²SCAN relaxation, 4 runs (4 atoms, spin-polarised): from 8 s (384 k-points, 4 steps) to 29 s (1,176 k-points, 11 steps) on 4 vCPUs (AMD EPYC), summing to 64 s.", "r²SCAN relaxation, 9 runs (spin-polarised): from 9 s (8 atoms, 432 k-points, 2 steps) to 5.7 min (64 atoms, 48 k-points, 6 steps) on 16 vCPUs (AMD EPYC), summing to 11 min.", "r²SCAN single point with band energies (8 atoms, 4,000 k-points, bands at 686 k-points, spin-polarised): 60 s on 16 vCPUs (AMD EPYC).", "The learned potential PET-OMat, relaxations of the shaken end members, with the choice of their supercell (64 atoms): 86 s on 4 vCPUs (AMD EPYC).", "icet and the learned potential PET-OMat, search for a special quasirandom structure, and its relaxation to start DFT from (64 atoms): 47 s on 4 vCPUs (AMD EPYC).", "r²SCAN relaxation, unconverged, 3 runs (64 atoms, 48 k-points, spin-polarised, 6 steps): 7.4 to 8.6 min each on 16 vCPUs (AMD EPYC), summing to 24 min.", "Together these used 13 vCPU-hours.", "Its runs, timed or not, include those on its pure end members."]}}